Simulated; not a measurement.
{"formula": "DyGa", "space_group": "Cmcm", "property": "phonon-limited electrical resistivity", "method": {"name": "An attempt at harmonic phonons and their coupling to each spin's electrons by linear response in PBEsol, without spin–orbit coupling", "program": "our DFT code", "known_error": "It leaves out magnons and disorder of the spins, and in our tests it gave 0.24 to 0.79 times the measured resistivities of seven magnets that are ordered at 300 K, and Fe's current a polarisation of 21%, against 77% measured in a film (arXiv:2412.20531), but no crystal in those tests has 4f moments."}, "notes": ["It's in PBEsol since we don't run r²SCAN's linear response on magnets.", "The remaining notes are on the crystal's structure and ground state.", "Dy is calculated as trivalent, with its 4f electrons held in the core, so their moment and levels are left out. Its PAW file is pslibrary's, regenerated with an added f projector that was set by agreement with VASP."], "caution": "The crystal's structure or ground state is in some doubt; see the notes after the results.", "values": {"resistivity_300K_microohm_cm": null}, "structure": {"cell": {"a": 4.311, "b": 10.823, "c": 4.051}, "sites": [["Dy", "4c", 0, 0.1391, 0.25], ["Ga", "4c", 0, 0.4254, 0.25]], "relaxed_in": "r²SCAN", "starting_structure": "a measured one from the Crystallography Open Database"}, "measured": ["The measured Curie temperature is 115 K (quoted by Susilo et al., Journal of Magnetism and Magnetic Materials, 2014). The calculation holds the 4f electrons of Dy in the core, and so leaves out their moments."], "ground_state": {"method": "r²SCAN", "program": "our DFT code", "energy_above_hull_meV_per_atom": 0, "magnetic_order_without_4f_moments": "ferromagnetic"}, "notes_on_the_results": {"notes": ["No value is given. PBEsol loses its moments, so the response would be of another state than the ground state's. Either state may be the real one.", "The remaining notes are on the crystal's structure and ground state.", "DFT often gives a metal weak moments, outside its 4f shells, that the real one lacks, so this one's may not be real. In the real crystal, ordered 4f spins can induce such weak moments, and set their order."]}, "run_times": {"this_property": ["Our DFT code, PBEsol single point (4 atoms, 120 k-points, spin-polarised): 7 s on 4 vCPUs (Intel Xeon 6975P-C).", "Our DFT code, PBEsol relaxation (4 atoms, 400 k-points, 5 steps): 26 s on 4 vCPUs (Intel Xeon).", "Our DFT code, PBEsol relaxation, 2 runs (4 atoms, 2,304 k-points): 19 s (spin-polarised, 2 steps) and 20 s (4 steps) on 16 vCPUs.", "Together these used 13 vCPU-minutes."]}}